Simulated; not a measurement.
{"formula": "ZnMnGeO4", "space_group": "Pnma", "property": "band gap and magnetic moments under pressure", "method": {"name": "r²SCAN+U (U = 1.7 eV on Mn), from cells of slightly less and more volume with the shape and atoms relaxed, at 0 K", "program": "dft", "known_error": "In our tests of r²SCAN on nine mostly stiff crystals without moments, the gap's dE/d ln V was on average 1.0 eV from the measured one and its dE/dP 7 meV per GPa, though a soft crystal's error per GPa can be many times that, and those tests say nothing of a magnet's slopes."}, "notes": ["The remaining notes are on the crystal's structure and ground state.", "In our tests on oxides of divalent Mn or Ni, the gap in r²SCAN with a U was mostly too narrow, by up to 1.8 eV.", "r²SCAN+U can choose the wrong magnetic order, or give one to a crystal that really has none."], "values": {"gap_slope_with_pressure_meV_per_GPa": -22.1, "gap_slope_with_log_volume_eV": 2.78, "least_direct_gap_slope_with_log_volume_eV": 1.81, "log_moment_slope_with_log_volume": 0.07, "hydrostatic_bulk_modulus_GPa": 126}, "structure": {"cell": {"a": 10.696, "b": 6.187, "c": 4.971}, "sites": [["Zn", "4a", 0, 0, 0], ["Mn", "4c", 0.2231, 0.25, 0.489], ["Ge", "4c", 0.4094, 0.25, 0.9307], ["O", "4c", 0.0577, 0.25, 0.7363], ["O", "4c", 0.4115, 0.25, 0.2805], ["O", "8d", 0.1596, 0.5255, 0.2686]], "relaxed_in": "r²SCAN+U (U = 1.7 eV on Mn)", "starting_structure": "a calculated one from the Materials Project"}, "ground_state": {"method": "r²SCAN+U", "program": "dft", "energy_above_hull_meV_per_atom": 23, "band_gap_eV": 1.77, "magnetic_order": "antiferromagnetic"}, "notes_on_the_results": {"notes": ["With 2% less and more volume (steps of 0.02 in ln V), and the shape and atoms relaxed, in the same magnetic order, the pressure changes by +2.62 and −2.40 GPa, which is a bulk modulus of 126 GPa. Each 1% of volume changes a by 0.49%, b by 0.31% and c by 0.20%.", "The r²SCAN+U gap changes by −56 meV when squeezed and by +55 meV when stretched, so dE/d ln V is 2.78 eV and dE/dP is −22.1 meV per GPa.", "The least direct gap changes by −37 meV when squeezed and by +35 meV when stretched, so its dE/d ln V is 1.81 eV and its dE/dP is −14.4 meV per GPa.", "The integral of the spin density's size, which is 0.70 μB per atom, changes by −0.15% when squeezed and by +0.15% when stretched, so d ln m/d ln V is 0.07."]}, "run_times": {"this_property": ["r²SCAN+U relaxation in a fixed cell, 6 runs (28 atoms, 120 k-points, spin-polarised): from 56 s (2 steps) to 1.9 min (4 steps) on 16 vCPUs (AMD EPYC), summing to 8.7 min.", "r²SCAN+U single point with band energies, 3 runs (28 atoms, 120 k-points, bands at 40 k-points, spin-polarised): 51 to 54 s each on 16 vCPUs (AMD EPYC), summing to 2.6 min.", "Together these used 3.0 vCPU-hours."]}}